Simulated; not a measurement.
{"formula": "Y2Pd3ZnSi4", "space_group": "P-4m2", "property": "optical response and colour of a metal", "method": {"name": "r²SCAN", "program": "dft", "known_error": "In our tests on 21 metals, its reflectance near 633 nm missed the measured one by 4 percentage points in the median, but by 19 to 28 in copper, TiN and AuAl₂, and in an earlier test by 38 in VN."}, "notes": ["The spectrum is that of independent particles, without local fields or spin–orbit coupling. The free electrons' damping isn't calculated, but taken as 0.1 eV. The transitions between bands are smeared by 0.1 eV, and their lifetimes, which would smooth peaks and dips, are left out.", "A reflectance is a flat surface's at normal incidence, and the colour is that of its mirror reflection in daylight. They and ε are means over polarisations. The film is free-standing and has that mean ε, and the sunlight is AM1.5G. The sphere is far smaller than the wavelength, and a value for a range is a mean over photon energy.", "The lowest plasmon is taken as the first energy at which ε₁ rises through zero with an ε₂ under 2, or under 5 if that zero is sharp. The strongest peak of energy loss can lie far higher. Over 8 eV ε₁ often grazes zero, so the plasmon can be many eV wide, and another zero could have counted. Its energy hasn't been tested against measurement."], "structure": {"cell": {"a": 4.089, "c": 10.203}, "sites": [["Y", "2g", 0, 0.5, 0.2508], ["Pd", "1a", 0, 0, 0], ["Pd", "2g", 0, 0.5, 0.626], ["Zn", "1b", 0.5, 0.5, 0], ["Si", "1c", 0.5, 0.5, 0.5], ["Si", "1d", 0, 0, 0.5], ["Si", "2g", 0, 0.5, 0.8607]], "relaxed_in": "r²SCAN", "starting_structure": "a calculated one from the Alexandria database"}, "values": {"unscreened_plasma_energy_of_free_electrons_eV": 5.01, "least_unscreened_plasma_energy_over_polarisations_eV": 3.57, "polarisation_of_plasmon_and_onset": "across c", "lowest_plasmon_eV": 16.74, "interband_onset_eV": null, "reflectance_percent": {"450 nm": 45, "550 nm": 44, "633 nm": 45, "650 nm": 46}, "permittivity_at_633_nm": {"ε1": 0.74, "ε2": 12}, "interband_ε2": {"0.5 eV": 58, "0.75 eV": 31, "1 eV": 21, "1.25 eV": 17, "1.5 eV": 14, "2 eV": 12, "3 eV": 12, "5 eV": 7.8}, "colour_CIELAB": {"L*": 73, "a*": -1, "b*": -1, "C*": 1}, "sunlight_absorbed_by_an_opaque_piece_percent": 43, "daylight_through_a_10_nm_film_percent": 32, "width_of_hyperbolic_range_eV": 0.0, "absorption_of_a_small_sphere_in_water_um2_per_um3": {"400 to 700 nm": 18, "700 to 1350 nm": 8.2}, "mean_interband_ε2_from_800_to_2500_nm": 25}, "ground_state": {"method": "r²SCAN", "program": "dft", "energy_above_hull_meV_per_atom": 50, "magnetic_order": "none"}, "notes_on_the_results": {"notes": ["The free electrons' plasma energy is 5.01 eV (5.6 across c and 3.6 along c). The plasmon is given for light polarised across c, where the crystal conducts best. That polarisation's ε₁ first rises through zero at 1.83 eV, but with an ε₂ of 13 that is too damped to count as a plasmon. The lowest zero that is sharp, or has little loss, is the plasmon at 16.74 eV.", "For light polarised across c, the ε₂ of the transitions between bands is already over 1 at 0.3 eV, the lowest energy that is looked at, so no onset is given. A clear window, in which it stays under 1 just above the plasmon, is looked for only where the plasmon lies under 5 eV.", "At 633 nm, by axis, ε is 1.3 + 12i across c and −0.41 + 12i along c. Depending on the polarisation, it reflects 44% across c and 46% along c, a contrast of 2 points.", "The absorption of a small sphere of it in water has no strong, clear peak between 0.5 and 5 eV, but rises to 59 μm² per μm³ by 5 eV. The sphere's plasmon needs ε₁ near −3.5 and a small ε₂.", "From 5.75 eV to 6.86 eV, ε₁ is negative for one polarisation and positive for another, and that is the widest of several such stretches. But to count as hyperbolic it has to be larger in size than ε₂ in both, and no such range is 0.05 eV wide. Within that stretch it comes nearest at 6.48 eV, where ε is 0.63 + 6.5i across c and −1.2 + 6.1i along c."]}, "run_times": {"this_property": ["r²SCAN single point with independent-particle optics (10 atoms, 384 k-points, 192-point k-mesh for the optics, 130 bands, k·p interpolation between the k-points): 76 s on 4 vCPUs (AMD EPYC)."]}}